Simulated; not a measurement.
{"material": "amorphous Hf₆₁Zr₂₁La₁₈ oxide", "family": "amorphous high-κ oxides", "design": {"base": "Hf", "second": "Zr", "second_percent": 21, "third": "La", "third_percent": 18, "fourth": null, "fourth_percent": 0, "nitrogen": 0}, "nominal_atomic_percent": {"Hf": 20.96, "La": 6.19, "O": 65.64, "Zr": 7.22}, "method": "One cell of this glass, which learned potentials quenched from the melt and DFT then relaxed. One cell's values scatter about the glass's. Springs kept the hot anions from pairing. So fast a quench leaves more disorder than a real glass has, and the composition may really crystallise or unmix. VASP then calculated the cells in r²SCAN+rVV10 at one k-point, without spin. A cell counts as relaxed if no force is over 0.15 eV/Å. A learned potential proposes how the ions follow a strain or a field, and directions in which it slides are pinned. That can leave one cell's modulus a fifth too high. The moduli are Voigt's averages, an upper bound. Neighbours are counted within 1.32 times the cation's usual distance to its three nearest anions, and their means are over the cations. The mean bond length averages each kind of bond's median. The formation energy is from the elements' crystals and molecules, whose runs had their own cutoff and k-meshes, with no correction. The electrons' responses are plain r²SCAN's. The spectrum is of independent electrons on a finer mesh, with the empty bands raised by HSE06's shift. Tauc's line is fitted where α is 30,000 to 200,000 per cm, and no gap is given where it ends well below the cells' lowest transitions. The index is at 633 nm, from ε∞ in a finite field, with that spectrum's dispersion.", "check_against_measurements": {"summary": "Against measurements on dense films and bulk glasses of oxides and oxynitrides, this method's mean error, and its root-mean-square error in a change, were: density 1% low and 5% (45 cases); Young's modulus 18% low and 21% (29 cases); index 1% high and 3% (34 cases); dielectric constant κ 3% low and 37% (76 cases); Tauc gap 13% low and 23% (31 cases, and 1 with no value). Over amorphous materials of all sorts, they were 1% high and 2% for 50 bond lengths, and 1% high and 13% for 53 coordination numbers. No formation energy or thermal conductivity was compared.", "properties": {"density": {"bar": "met", "least_change_taken_as_resolved": "12%"}, "Young's modulus": {"bar": "missed, with an error in a change of 21% (23% among films), against a bar of 11% and 64% for predicting no change", "least_change_taken_as_resolved": "26%"}, "refractive index": {"bar": "missed, with an error in a change of 4.1% among films, against a bar of 3.5% and 19% for predicting no change", "least_change_taken_as_resolved": "7%"}, "dielectric constant κ": {"bar": "missed, with an error in a change of 37% (45% among films), against a bar of 15% and 90% for predicting no change", "least_change_taken_as_resolved": "57%"}, "Tauc gap": {"bar": "missed, with an error in a change of 23%, against a bar of 9% and 39% for predicting no change", "least_change_taken_as_resolved": "26%"}, "mean bond length": {"bar": "missed, with an error in a change of 2.7% among films, against a bar of 2% and 22% for predicting no change", "least_change_taken_as_resolved": "4%"}, "mean coordination number": {"bar": "missed, with an error in a change of 13% (15% among films), against a bar of 10% and 69% for predicting no change", "least_change_taken_as_resolved": "17%"}}}, "atoms_in_the_cell": {"Hf": 21, "La": 6, "O": 65, "Zr": 7}, "density_g_per_cm3": 7.943, "youngs_modulus_gpa": 129.069, "mean_coordination": 6.559, "mean_bond_length_angstrom": 2.199, "formation_energy_ev_per_atom": -3.714, "bulk_modulus_gpa": 123.564, "shear_modulus_gpa": 48.672, "failures": [], "structure_from_the_learned_potential": {"cubic_cell_side_angstrom": 10.96, "positions_angstrom": {"Hf": [[1.143, 6.524, 7.779], [3.13, 10.023, 2.846], [8.357, 3.36, 5.386], [10.784, 10.291, 1.861], [10.397, 5.068, 2.891], [4.892, 7.191, 3.276], [3.462, 10.563, 8.671], [9.106, 10.791, 4.598], [4.941, 3.165, 7.845], [8.87, 8.451, 7.456], [8.115, 3.598, 9.334], [6.573, 4.388, 2.675], [7.044, 10.048, 2.085], [4.014, 7.493, 6.508], [10.789, 5.074, 10.348], [4.49, 5.959, 9.369], [3.242, 4.662, 5.138], [6.33, 8.661, 9.375], [1.948, 3.059, 8.182], [6.641, 5.607, 6.835], [0.977, 2.069, 0.435]], "La": [[3.193, 4.301, 1.649], [5.219, 1.486, 0.291], [0.81, 2.081, 4.335], [4.944, 1.693, 4.367], [7.936, 6.753, 0.532], [7.215, 0.687, 7.73]], "O": [[6.121, 2.926, 6.195], [0.691, 8.668, 1.162], [9.012, 9.583, 2.643], [3.722, 1.605, 8.614], [4.744, 5.03, 3.703], [1.363, 4.016, 0.139], [8.441, 8.986, 5.317], [8.375, 5.732, 2.763], [10.295, 5.947, 1.089], [3.555, 4.147, 9.035], [10.006, 0.889, 3.19], [1.927, 8.021, 6.261], [3.462, 8.144, 2.041], [10.301, 0.716, 0.564], [7.479, 3.743, 0.777], [4.905, 10.828, 2.194], [5.812, 7.023, 10.4], [9.328, 10.385, 7.748], [5.849, 7.312, 5.388], [3.873, 9.463, 7.044], [10.855, 3.123, 2.164], [6.367, 2.325, 9.207], [3.07, 6.964, 8.298], [10.637, 7.672, 7.339], [7.187, 5.067, 4.844], [3.343, 6.761, 4.633], [5.911, 6.118, 1.851], [5.536, 0.299, 6.072], [0.668, 2.334, 6.756], [4.366, 9.132, 4.348], [5.409, 10.499, 9.392], [1.593, 0.327, 2.098], [6.733, 8.248, 3.266], [1.438, 9.091, 3.911], [0.042, 10.87, 5.589], [8.226, 8.092, 9.293], [8.875, 5.42, 9.694], [1.562, 5.503, 5.969], [9.087, 1.975, 8.545], [9.778, 3.194, 10.725], [8.168, 4.158, 7.273], [3.327, 6.156, 0.084], [5.223, 2.952, 2.16], [1.418, 5.588, 3.118], [2.855, 0.357, 4.572], [2.895, 9.445, 10.202], [10.094, 3.948, 4.656], [10.211, 6.825, 4.19], [6.954, 9.104, 0.389], [7.464, 0.872, 1.213], [2.827, 3.168, 3.843], [5.556, 7.215, 7.95], [4.565, 5.286, 6.609], [6.123, 4.746, 8.697], [6.864, 9.319, 7.354], [7.074, 10.906, 4.047], [1.591, 10.699, 7.744], [0.834, 6.863, 9.834], [2.979, 2.102, 0.667], [8.71, 1.406, 5.8], [7.893, 2.911, 3.344], [0.696, 4.635, 8.436], [8.219, 6.763, 6.47], [3.263, 3.08, 6.524], [0.963, 1.73, 9.373]], "Zr": [[6.172, 9.517, 5.347], [8.882, 2.293, 1.483], [10.677, 0.904, 7.792], [1.91, 10.033, 5.841], [2.16, 7.851, 0.133], [8.148, 7.018, 4.415], [1.239, 7.129, 4.462]]}}, "structure_relaxed_by_dft": {"cubic_cell_side_angstrom": 10.938, "positions_angstrom": {"Hf": [[1.121, 6.528, 7.793], [3.099, 10.001, 2.806], [8.331, 3.352, 5.384], [10.724, 10.281, 1.854], [10.379, 5.064, 2.897], [4.856, 7.195, 3.275], [3.521, 10.527, 8.592], [9.051, 10.78, 4.586], [4.948, 3.134, 7.822], [8.862, 8.426, 7.433], [8.112, 3.597, 9.318], [6.55, 4.398, 2.676], [6.974, 10.028, 2.092], [3.991, 7.434, 6.53], [10.774, 5.065, 10.335], [4.492, 5.924, 9.359], [3.235, 4.656, 5.124], [6.343, 8.612, 9.374], [1.96, 3.054, 8.169], [6.619, 5.573, 6.811], [0.945, 2.054, 0.433]], "La": [[3.155, 4.276, 1.661], [5.179, 1.494, 0.267], [0.802, 2.066, 4.294], [4.941, 1.685, 4.34], [7.943, 6.744, 0.554], [7.254, 0.659, 7.779]], "O": [[6.125, 3.019, 6.151], [0.732, 8.716, 1.138], [8.97, 9.566, 2.666], [3.725, 1.59, 8.612], [4.731, 5.026, 3.714], [1.373, 3.988, 0.111], [8.384, 8.991, 5.324], [8.363, 5.697, 2.746], [10.334, 5.96, 1.101], [3.571, 4.118, 9.018], [9.902, 0.925, 3.152], [1.948, 8.031, 6.304], [3.447, 8.128, 2.005], [10.243, 0.71, 0.54], [7.464, 3.746, 0.79], [4.883, 10.798, 2.128], [5.841, 6.959, 10.388], [9.367, 10.343, 7.741], [5.793, 7.322, 5.381], [3.982, 9.429, 6.96], [10.852, 3.132, 2.157], [6.385, 2.313, 9.189], [3.054, 6.942, 8.326], [10.599, 7.589, 7.121], [7.189, 5.091, 4.819], [3.318, 6.771, 4.639], [5.894, 6.128, 1.867], [5.552, 0.366, 6.14], [0.69, 2.336, 6.725], [4.37, 9.162, 4.259], [5.432, 10.471, 9.379], [1.525, 0.363, 2.133], [6.712, 8.229, 3.262], [1.458, 9.039, 3.905], [0.033, 10.841, 5.52], [8.249, 8.072, 9.287], [8.866, 5.417, 9.687], [1.594, 5.496, 6.012], [9.105, 1.989, 8.524], [9.764, 3.187, 10.72], [8.181, 4.166, 7.259], [3.312, 6.122, 0.082], [5.19, 2.966, 2.136], [1.421, 5.556, 3.198], [2.865, 0.359, 4.532], [2.93, 9.402, 10.116], [10.07, 3.925, 4.635], [10.16, 6.822, 4.166], [6.962, 9.05, 0.407], [7.426, 0.858, 1.202], [2.827, 3.146, 3.845], [5.548, 7.181, 7.954], [4.536, 5.282, 6.618], [6.123, 4.711, 8.678], [6.868, 9.281, 7.377], [6.998, 10.886, 4.059], [1.645, 10.687, 7.689], [0.784, 6.89, 9.805], [2.951, 2.066, 0.672], [8.686, 1.403, 5.817], [7.818, 2.883, 3.367], [0.704, 4.631, 8.435], [8.157, 6.768, 6.458], [3.278, 3.066, 6.513], [0.963, 1.719, 9.344]], "Zr": [[6.1, 9.511, 5.402], [8.841, 2.268, 1.502], [10.679, 0.917, 7.772], [1.911, 10.019, 5.793], [2.177, 7.837, 0.113], [8.114, 7.024, 4.398], [1.192, 7.103, 4.545]]}}, "run_times": ["melt and quench on the learned potential PET-MAD-S 1.6 (with VASP's single points, to correct its pressure), 6 runs (96 to 102 atoms): 8,803 to 19,166 s each on 4 vCPUs (AMD EPYC).", "r²SCAN+rVV10 relaxation in VASP, 6 runs (96 to 102 atoms): 482 to 1,611 s each on 16 vCPUs (AMD EPYC, Intel Xeon).", "r²SCAN response to a field in VASP, 4 runs (99 to 102 atoms): 1,453 to 4,541 s each on 16 vCPUs (AMD EPYC, Intel Xeon).", "r²SCAN+rVV10 force constants in VASP, 4 runs (99 to 102 atoms): 675 to 1,550 s each on 16 vCPUs (AMD EPYC, Intel Xeon).", "r²SCAN+rVV10 elastic constants in VASP, 6 runs (96 to 102 atoms): 1,428 to 2,042 s each on 16 vCPUs (AMD EPYC, Intel Xeon).", "HSE06 levels in VASP, 4 runs (99 to 102 atoms): 237 to 501 s each on 16 vCPUs (AMD EPYC, Intel Xeon).", "r²SCAN optical spectrum in VASP, 4 runs (99 to 102 atoms): 727 to 1,481 s each on 16 vCPUs (AMD EPYC)."]}